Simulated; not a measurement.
{"formula": "Sc3Ru2Si4", "space_group": "C2/m", "property": "orbital make-up of the electronic states", "method": {"name": "r²SCAN, with Löwdin's projections of the states", "program": "our DFT code", "known_error": "In our tests on 61 crystals, our DFT code and VASP agreed within 0.05 eV on a centre and 1 point on a share nine times in ten, but another choice of orbitals often changes a share by 10 to 60% of itself, and typically moves a centre by 0.1 eV, or by 0.3 for an early metal's d and 0.7 for a metal's p."}, "notes": ["Our DFT code projects the states on free atoms' orbitals, made orthogonal by Löwdin's method, and our own script averages over energy, so counts and shares are approximate.", "A shell's centre is the mean energy of the middle 80% of its filled states, over all its element's atoms, and its marks are the means around their 10% and 90% points. Its count includes its share of the bonds, so a formally empty shell has one too.", "Energies are from the Fermi level, and states are counted down to −12 eV, or −17 for Sc 3d and Si 3p. A shell may have gaps between its marks, so its centre is a mean and needn't be a level. Weight in a distant band can pull a mark far out, and the centre too.", "Densities of states are of both spins, and are converged to about 5%, except beside narrow peaks and in dips. Those at the Fermi level are averaged over about 0.1 eV, so beside a steep edge they take in its tail.", "The rest of the states lies in shells that aren't named, such as most elements' outer s, or in no orbital, as between the atoms. Most metals' empty p shells aren't projected on, so their neighbours' counts and shares take in part of that weight.", "The d shell of Sc is wide enough to take in part of the neighbours' states, so its weight in the filled states and at the Fermi level can be too high."], "values": {"filled_shells": {"Sc 3d": {"electrons_per_atom": 1.9, "centre_eV": -2.14, "lower_mark_eV": -6.4, "upper_mark_eV": -0.3}, "Ru 4d": {"electrons_per_atom": 7.6, "centre_eV": -2.82, "lower_mark_eV": -5.1, "upper_mark_eV": -1.0}, "Si 3p": {"electrons_per_atom": 2.9, "centre_eV": -3.49, "lower_mark_eV": -6.5, "upper_mark_eV": -1.0}}, "states_at_the_fermi_level_per_eV_per_atom": 0.48, "mean_states_per_eV_per_atom_in_ranges_from_the_fermi_level": {"−1.5 to 0 eV": 0.59, "−0.3 to 0 eV": 0.52, "0 to 0.3 eV": 0.34, "0 to 1.5 eV": 0.5}, "shares_at_the_fermi_level_percent": {"Sc 3d": 40, "Ru 4d": 28, "Si 3p": 22, "the rest": 10}, "states_at_the_fermi_level_per_eV_per_atom_of_its_element": {"Sc 3d": 0.58, "Ru 4d": 0.6, "Si 3p": 0.24}}, "structure": {"cell": {"a": 10.094, "b": 4.08, "c": 7.672, "beta": 109.86}, "sites": [["Sc", "2a", 0, 0, 0], ["Sc", "4i", 0.3782, 0, 0.3046], ["Ru", "4i", 0.3222, 0, 0.6463], ["Si", "4i", 0.0906, 0, 0.4113], ["Si", "4i", 0.2773, 0, 0.9257]], "relaxed_in": "r²SCAN", "starting_structure": "a calculated one from the Alexandria database"}, "ground_state": {"method": "r²SCAN", "program": "our DFT code", "energy_above_hull_meV_per_atom": 46, "magnetic_order": "none"}, "notes_on_the_results": {"notes": ["Within 1.5 eV of the Fermi level the density of states, per eV and atom and averaged over about 0.1 eV, is highest (0.82) at −1.10 eV. Within 1.5 eV of the Fermi level it is lowest (0.31) at +0.20 eV."]}, "run_times": {"this_property": ["Our DFT code, r²SCAN single point with density of states (9 atoms, 500 k-points, 2,916-point k-mesh for the density of states): 36 s on 16 vCPUs (AMD EPYC)."]}}